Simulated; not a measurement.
{"formula": "Ni2UO2(PO4)2", "space_group": "C2/m", "property": "Bader charges", "method": {"name": "r²SCAN+U (U = 2.4 eV on Ni and 1 eV on uranium), with Bader's analysis of the density", "program": "our DFT code", "known_error": "In our tests on over 100 crystals, our DFT code's and VASP's mean charges of an element differed by 0.01 e in the median, and by about 0.3 e at most, in perchlorates, where our DFT code's match a calculation with all the electrons."}, "notes": ["Sites are numbered by element in the order of the structure's list, and are given only where an element's atoms differ by 0.05 e or more.", "A Bader charge is not an oxidation state: in a salt it's usually smaller, and in an alloy it also counts how the atoms share the space.", "Our own script averages the atoms' charges, and gives any maximum of the density on a bond between two like atoms of a non-metal or metalloid to those atoms.", "The values leave out spin–orbit coupling.", "The remaining notes are on the crystal's structure and ground state.", "In our tests on oxides of divalent Mn or Ni, the gap in r²SCAN with a U was mostly too narrow, by up to 1.8 eV.", "With spin–orbit coupling a gap in r²SCAN+U is usually too narrow, so it needn't be nearer the real one than the gap without.", "r²SCAN+U can choose the wrong magnetic order, or give one to a crystal that really has none."], "values": {"mean_charges_e": {"Ni": 1.43, "U": 3.17, "P": 3.9, "O": -1.38}, "charges_of_unlike_sites_e": {"O1": -1.02, "O2": -1.5, "O3": -1.5, "O4": -1.45}, "mean_basin_volumes_Å3": {"Ni": 9.3, "U": 14.5, "P": 2.8, "O": 14.8}}, "structure": {"cell": {"a": 13.77, "b": 5.634, "c": 5.116, "beta": 109.54}, "sites": [["Ni", "4e", 0.25, 0.25, 0], ["U", "2a", 0, 0, 0], ["P", "4i", 0.3672, 0, 0.6072], ["O", "4i", 0.1259, 0, 0.9283], ["O", "4i", 0.2867, 0, 0.7555], ["O", "4i", 0.3167, 0, 0.2912], ["O", "8j", 0.0646, 0.2782, 0.3078]], "relaxed_in": "r²SCAN+U (U = 2.4 eV on Ni and 1 eV on uranium)", "starting_structure": "a guess, made by putting other elements into another crystal's structure, and relaxing or resizing it with learned potentials"}, "ground_state": {"method": "r²SCAN+U", "program": "our DFT code", "energy_above_hull_meV_per_atom": 0, "magnetic_order": "antiferromagnetic"}, "run_times": {"this_property": ["Our DFT code, r²SCAN+U single point with Bader charges (30 atoms, 120 k-points, spin-polarised): 87 s on 16 vCPUs (Intel Xeon)."]}}